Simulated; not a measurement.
{"formula": "CaBi2RuO8", "space_group": "P2/m", "property": "altermagnetism and spin splitting", "method": {"name": "r²SCAN", "program": "dft", "known_error": "Its classing of a given order agreed with a second analysis for all 137 antiferromagnets in our tests, so it is as sure as the calculated order and structure."}, "notes": ["These values belong to the calculated collinear order, which may well not be the real one, and another order would have others.", "In the calculated order, spins are opposed in half of the Ru–Ru pairs at 4.89 Å and in all at 6.74 Å. The real crystal's pattern can be another.", "The values leave out spin–orbit coupling.", "The remaining notes are on the crystal's structure and ground state.", "Without a U, r²SCAN can turn an insulating oxide or halide with moments into a metal.", "The magnetic orders were compared without spin–orbit coupling, which is strong on Ru, and can change which is lowest.", "r²SCAN can give a metal moments that are too large, or that the real one lacks, and can choose the wrong order."], "structure": {"cell": {"a": 4.887, "b": 6.739, "c": 4.892, "beta": 91.77}, "sites": [["Ca", "1a", 0, 0, 0], ["Bi", "2l", 0.5, 0.2537, 0.5], ["Ru", "1b", 0, 0.5, 0], ["O", "2m", 0.3157, 0, 0.6806], ["O", "2n", 0.2836, 0.5, 0.7112], ["O", "4o", 0.1905, 0.2832, 0.1867]], "relaxed_in": "r²SCAN", "starting_structure": "a calculated one from the Alexandria database"}, "values": {"is_altermagnet": false, "largest_spin_moment_within_a_sphere_μB": 1.34}, "ground_state": {"method": "r²SCAN", "program": "dft", "energy_above_hull_meV_per_atom": 94, "magnetic_order": "antiferromagnetic"}, "notes_on_the_results": {"notes": ["It isn't an altermagnet, since a translation takes one spin's atoms to the other's, which makes the two spins' bands the same at every k-point. None of the orders that were searched is one.", "The remaining notes are on the crystal's structure and ground state.", "The crystal's structure is within 0.1 Å of space group Cmmm."]}}